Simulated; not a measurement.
{"formula": "TbMoO4Cl", "space_group": "C2/m", "property": "Seebeck coefficient against doping and temperature", "of": {"carriers": "holes"}, "method": {"name": "Boltzmann equation at a constant relaxation time, on HSE06's bands without spin–orbit coupling, as our own script fitted them to its levels and r²SCAN's", "program": "Our DFT code and BoltzTraP2 26.3.1", "known_error": "In our only tests with gaps over 1 eV in r²SCAN, on three oxides and TiCoSb, whose gaps reach 2.2 eV, it fell short of all 14 measured coefficients, typically by a third. Those tests were with spin–orbit coupling."}, "notes": ["BoltzTraP2 interpolated the bands from 506 k-points that symmetry leaves distinct, and misses further points near the edges by about 1 meV.", "Each mass is that of one parabolic band with as many holes and the same conductivity or Seebeck coefficient.", "While one sign of carrier conducts, the coefficient depends on how the relaxation time changes with energy, and not on its length. The second set of values has scattering in proportion to the density of states, which in doped crystals missed measurements by more, nearly always falling short, and sometimes had the wrong sign.", "The highest power factor is sought among the dopings of 10¹⁷ to 10²¹ per cm³ that give the coefficient the carriers' own sign, and leave the Fermi level within 0.5 eV of the gap.", "Doping only moves the Fermi level in the static crystal's bands, which is crude at 10²¹ per cm³. Phonon drag and polarons are left out, and whether the crystal can be so doped or so heated isn't calculated.", "The remaining notes are on the crystal's structure and ground state.", "Tb is calculated as trivalent, with its 4f electrons held in the core, so their moment and levels are left out. Its PAW file is pslibrary's, regenerated with an added f projector that was set by agreement with VASP.", "Tb's filled 4f level can really lie above the anions' bands, and narrow the gap greatly.", "The gap in r²SCAN is usually too narrow, unless a real 4f level lies inside it."], "caution": "Some of these results are doubtful; see the notes after them.", "structure": {"cell": {"a": 10.259, "b": 7.26, "c": 6.842, "beta": 107.14}, "sites": [["Tb", "4i", 0.2229, 0, 0.1109], ["Mo", "4i", 0.3626, 0, 0.7317], ["O", "4i", 0.2951, 0, 0.4667], ["O", "4i", 0.4592, 0, 0.2017], ["O", "8j", 0.199, 0.3114, 0.1525], ["Cl", "4i", 0.0095, 0, 0.7632]], "relaxed_in": "r²SCAN", "starting_structure": "a calculated one from the Materials Project"}, "values": {"net_doping_per_cm3": [1e+18, 1e+19, 1e+20, 1e+21], "seebeck_coefficient_microvolt_per_K": {"300 K": [716, 518, 318, 108], "600 K": [747, 548, 349, 141], "900 K": [763, 565, 365, 159]}, "seebeck_coefficient_with_scattering_by_density_of_states_microvolt_per_K": {"300 K": [756, 558, 358, 144], "600 K": [784, 585, 386, 174], "900 K": [790, 591, 391, 179]}, "seebeck_coefficient_by_axis_microvolt_per_K": {"best conducting": {"300 K": [717, 518, 318, 108], "600 K": [747, 548, 349, 141], "900 K": [763, 564, 365, 158]}, "second": {"300 K": [645, 446, 245, 31], "600 K": [722, 526, 330, 180], "900 K": [926, 729, 536, 389]}, "third": {"300 K": [649, 450, 250, 46], "600 K": [723, 528, 332, 172], "900 K": [925, 731, 539, 393]}}, "conductivity_over_relaxation_time_1e18_per_ohm_m_s": {"300 K": [0.017, 0.17, 1.7, 17], "600 K": [0.017, 0.17, 1.7, 17], "900 K": [0.016, 0.16, 1.6, 16]}, "conductivity_over_relaxation_time_by_axis_1e18_per_ohm_m_s": {"best conducting": {"300 K": [0.052, 0.52, 5.2, 51], "600 K": [0.05, 0.5, 5.0, 49], "900 K": [0.048, 0.48, 4.8, 47]}, "second": {"300 K": [0.00013, 0.0013, 0.013, 0.066], "600 K": [7.9e-05, 0.00079, 0.0077, 0.058], "900 K": [0.0001, 0.001, 0.01, 0.12]}, "third": {"300 K": [9.5e-05, 0.00094, 0.0089, 0.05], "600 K": [5.9e-05, 0.00059, 0.0057, 0.045], "900 K": [7.5e-05, 0.00076, 0.0076, 0.086]}}, "fermi_level_below_the_valence_band_top_eV": {"300 K": [-0.17, -0.11, -0.05, 0.03], "600 K": [-0.37, -0.25, -0.13, 0.02], "900 K": [-0.57, -0.39, -0.21, 0.0]}, "conductivity_mass_in_electron_masses": {"300 K": [1.6, 1.6, 1.6, 1.7], "600 K": [1.7, 1.7, 1.7, 1.7], "900 K": [1.7, 1.7, 1.7, 1.8]}, "seebeck_mass_in_electron_masses": {"300 K": [5.6, 5.6, 5.5, 3.9], "600 K": [3.6, 3.6, 3.5, 2.8], "900 K": [2.7, 2.7, 2.6, 2.2]}, "highest_power_factor_over_relaxation_time_1e10_W_per_m_K2_s": {"300 K": 26, "600 K": 36, "900 K": 41}, "doping_at_that_power_factor_per_cm3": {"300 K": 4e+20, "600 K": 6e+20, "900 K": 7e+20}, "seebeck_coefficient_at_that_power_factor_microvolt_per_K": {"300 K": 184, "600 K": 188, "900 K": 191}, "gap_of_these_bands_eV": 3.83}, "ground_state": {"method": "r²SCAN", "program": "our DFT code", "energy_above_hull_meV_per_atom": 0, "magnetic_order_without_4f_moments": "none"}, "notes_on_the_results": {"notes": ["The bands are r²SCAN's, corrected by a fit to HSE06's own levels at 58 k-points. Near the edges the fit misses a point that is left out of it by about 1 meV, on average.", "The bands have a gap of 3.83 eV, against a gap of 2.98 eV in r²SCAN. The 4f electrons of Tb are held in the core. That leaves out their moments, which would scatter the carriers, and their levels, which may lie in the gap and trap them.", "Within 0.3 eV of their top, the valence bands have maxima at the zone-boundary point k = (0.5, 0.5, 0) (one valley). Here k is in the reciprocal axes of the conventional cell. Valleys with a barrier of under 15 meV between them count as one.", "These bands leave out spin–orbit coupling, which our DFT code can't give with the PAW files that we made to hold 4f in the core. It would change the coefficient wherever it splits or moves a band's edge. In VASP's r²SCAN, the bands have a gap of 2.98 eV with it, and a gap of 2.99 eV without.", "The values without an axis are for grains of all orientations side by side. In so low a symmetry the axes are the conductivity's principal ones, which are found anew at each doping and temperature. It can conduct under 5% as well along the second and along the third as it does at best, so the coefficient there is of little use."]}, "run_times": {"this_property": ["Our DFT code, r²SCAN single point with band energies, 4 runs (14 atoms, 48 k-points): from 7 s (bands at 55 k-points) to 16 s (bands at 129 k-points) on 16 vCPUs (Intel Xeon), summing to 49 s.", "Our DFT code, r²SCAN single point with band energies, 3 runs (14 atoms, 48 k-points): from 16 s (bands at 16 k-points) to 18 s (bands at 10 k-points) on 4 vCPUs (Intel Xeon), summing to 51 s.", "Gaussian-process model of a hybrid's correction to the bands, 3 runs: 2 to 3 s each on 4 vCPUs (AMD EPYC), summing to 8 s.", "Our DFT code, HSE06 single point with band energies, 2 runs (14 atoms, 3×3×3 k-mesh, light settings): 1.9 min (bands at 20 k-points) and 3.9 min (bands at 28 k-points) on 16 vCPUs.", "BoltzTraP2, band interpolation and Boltzmann transport (14 atoms, 9 bands, 506 irreducible k-points): 7 s on 4 vCPUs (AMD EPYC).", "BoltzTraP2, band interpolation and search for valleys (14 atoms, 9 bands, 506 irreducible k-points): 4 s on 4 vCPUs (AMD EPYC).", "Together these used 1.9 vCPU-hours."]}}